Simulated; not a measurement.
{"formula": "Ca2CoRhN2", "space_group": "Pmmm", "property": "magnetic moments under pressure", "method": {"name": "r²SCAN, from cells of slightly less and more volume with the shape and atoms relaxed, at 0 K", "program": "dft", "known_error": "In our tests of r²SCAN on three strongly magnetic metals, the net moment's fall with pressure was within 12% of the measured one in two of them, but three times too small in YFe₂, and in 29 crystals whose d ln m/d ln V was 1 or more, another meta-GGA found no magnetic order in half, and typically differed by a factor of two in the rest."}, "notes": ["The remaining notes are on the crystal's structure and ground state.", "r²SCAN can give a metal moments that are too large, or that the real one lacks, and can choose the wrong order."], "caution": "The crystal's structure or ground state is in some doubt; see the notes after the results.", "values": {"log_moment_slope_with_log_volume": 0.39, "hydrostatic_bulk_modulus_GPa": 97.7}, "structure": {"cell": {"a": 3.557, "b": 3.74, "c": 7.014}, "sites": [["Ca", "2q", 0, 0, 0.2493], ["Co", "1f", 0.5, 0.5, 0], ["Rh", "1h", 0.5, 0.5, 0.5], ["N", "1d", 0.5, 0, 0.5], ["N", "1e", 0, 0.5, 0]], "relaxed_in": "r²SCAN", "starting_structure": "a calculated one from the Open Quantum Materials Database"}, "ground_state": {"method": "r²SCAN", "program": "dft", "energy_above_hull_meV_per_atom": 1, "magnetic_order": "antiferromagnetic"}, "notes_on_the_results": {"notes": ["With 2% less and more volume (steps of 0.02 in ln V), and the shape and atoms relaxed, in the same magnetic order, the pressure changes by +2.02 and −1.88 GPa, which is a bulk modulus of 97.7 GPa. Each 1% of volume changes a by 0.19%, b by 0.11% and c by 0.70%.", "The integral of the spin density's size, which is 0.35 μB per atom, changes by −0.72% when squeezed and by +0.82% when stretched, so d ln m/d ln V is 0.39.", "The remaining notes are on the crystal's structure and ground state.", "Without a U, r²SCAN may turn an insulating nitride with moments into a metal: in our tests HSE06 opened a gap of over 0.3 eV in 12 of 40 such metals."]}, "run_times": {"this_property": ["r²SCAN relaxation in a fixed cell, 6 runs (12 atoms, 500 k-points, spin-polarised): from 17 s (1 step) to 29 s (3 steps) on 16 vCPUs (AMD EPYC), summing to 2.5 min."]}}